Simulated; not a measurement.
{"formula": "Cu5Zn6", "space_group": "Immm", "property": "plasma frequency and Fermi velocity", "method": {"name": "r²SCAN", "program": "The DFT code and BoltzTraP2 26.3.1", "known_error": "In our tests on 28 metals, its plasma frequencies missed the measured ones by 13% in the median and were mostly too high, most of all in the magnets Fe and FeSn, at 1.7 and 2.6 times the measured."}, "notes": ["BoltzTraP2 interpolated the bands from 1634 irreducible k-points. The sums over the Fermi surface are at 300 K, without spin–orbit coupling. The plasma frequency is Drude's, unscreened. All electrons are taken to have one mean free path λ, which isn't calculated. Correlations that make electrons heavier are left out."], "values": {"plasma_frequency_eV": 7.88, "rms_fermi_velocity_1e5_m_per_s": 10.5, "resistivity_times_mean_free_path_1e-16_ohm_m2": 8.7, "lowest_plasma_frequency_eV": 7.39, "highest_plasma_frequency_eV": 8.41, "resistivity_times_mean_free_path_along_best_axis_1e-16_ohm_m2": 7.97, "resistivity_times_mean_free_path_along_worst_axis_1e-16_ohm_m2": 9.48}, "structure": {"cell": {"a": 4.019, "b": 6.042, "c": 11.8}, "sites": [["Cu", "2a", 0, 0, 0], ["Cu", "4i", 0, 0, 0.3174], ["Cu", "4j", 0.5, 0, 0.1631], ["Zn", "4h", 0, 0.2223, 0.5], ["Zn", "8l", 0, 0.2714, 0.1544]], "relaxed_in": "r²SCAN", "starting_structure": "a calculated one from the Alexandria database"}, "ground_state": {"method": "r²SCAN", "program": "dft", "energy_above_hull_meV_per_atom": 37, "magnetic_order": "none"}, "notes_on_the_results": {"notes": ["The plasma frequency is 8.41 eV along b, 7.80 along a and 7.39 along c, with a root mean square of 7.88. On their own k-mesh, these sums have 0.28 states per eV and atom at the Fermi level.", "The resistivity times λ is 7.97 × 10⁻¹⁶ Ω m² along b, 8.79 along a and 9.48 along c, with a harmonic mean of 8.70."]}, "run_times": {"this_property": ["r²SCAN single point with band energies, 8 runs (11 atoms, 320 k-points): from 10 s (bands at 93 k-points) to 27 s (bands at 598 k-points) on 16 vCPUs (AMD EPYC), summing to 2.7 min.", "BoltzTraP2, band interpolation and Boltzmann transport, 4 runs (11 atoms, 6 bands): from 10 s (93 irreducible k-points) to 23 s (1,634 irreducible k-points) on 4 vCPUs (AMD EPYC), summing to 58 s.", "Together these used 47 vCPU-minutes."]}}